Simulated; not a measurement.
{"property": "binding of a point defect to a dislocation", "host": "SiC", "host_structure": "4H", "dislocation": "basal 90° Shockley partial", "burgers_vector": "1/3⟨1-100⟩, 1.78 Å long", "line": "⟨11-20⟩", "glide_plane": "(0001)", "core": "C core", "form": "glide set, with the double-period reconstruction", "defect": "Ti in place of Si", "series": ["Substitutes for Si, and its vacancy, at the basal 90° Shockley partial (C core; double period) in 4H-SiC, by defect", "Ti in place of Si at the dislocations of 4H-SiC, by dislocation"], "definition": "The defect's energy in the perfect crystal less that at its best place found at the core, each over the same cell without it, so that a positive value means attraction. The defect is defined by the atoms added and removed, and may take any shape. The main value has the Fermi level at the middle of each method's own gap, and on each side the charge that HSE06 makes stable there, among those found. The cores' own bands keep their filling.", "cell": "A periodic cell of 896 atoms, 12.3 Å long along the line, has two straight dislocations of opposite sign, joined by a ribbon of single Shockley stacking fault. Each lies 19 Å from the nearest other, and the cell was strained to cancel its mean stress, except along the line. The two cores are chemically unlike. One dislocation takes the defect.", "method": "Plane-wave PAW DFT in our DFT code, at 0 K, with no vibrations or spin–orbit coupling. Every run has a cutoff of 330 eV (the middle of its fade, and below the program's default for many elements) and Gaussian smearing of 0.01 eV. r²SCAN relaxed the structures, at its own lattice. The values in HSE06 and a dielectric-dependent r²SCAN hybrid (15.1% exact exchange, which is 1/ε∞ in r²SCAN) are single points on those. Each supercell's energy follows our DFT code's search for lower electronic states, magnetic ones included. The reference is a perfect supercell of 896 atoms with the same length along the line. Forces are under 0.02 eV/Å, at the k-point (¼, ¼, ¼). Charged cells have Kumagai and Oba's correction, with r²SCAN's static permittivity (a mean of 10.0), and the two cells are aligned by the potential at the atoms farthest from the cores. A charge counts only where our own test finds its carriers bound to the defect, and not spread through the cell or along a core. A carrier that only a hybrid's own relaxation would trap is missed.", "search": "At the core the learned potential PET-MAD made 64 relaxations, from unlike sites and from random leaps. At each charge of the main search another learned potential relaxed 44 starts. DFT relaxed 19 structures: the lowest of those and some sites picked for their strain or bonding, and at other charges its own lowest and some with a bond opened. The perfect crystal was searched likewise, with 8 in DFT.", "known_errors": "This kind of calculation missed its small check against measurements. In Si, r²SCAN binds neutral O 44% and neutral B 90% more strongly than measured, and neutral Au 53% more weakly, though measurements average over sites. A weaker check of sites, mostly against images of nitride alloys, passed with 9 of 10: in eight cases in GaN, AlN and diamond (four from one experiment) r²SCAN puts the solute on the observed side of the core, as its size alone would, and in GaN it picks the dislocation that gathers more Al, but not the one that gathers more Mg. Binding energies in other hosts, and the charge levels, are unchecked. In 15 repeats, a cell with 1.8 times the atoms changed r²SCAN's binding by 0.025 eV (3%) on average, and by up to 0.08 eV (20%) for a charged dopant in GaAs. In 5, a longer line changed it by 0.016 eV (1%) on average. In 29 random cases, two searches from different seeds, one twice as wide and neither with exchanges of atoms, gave main values within 0.05 eV in 25. For a vacancy and an interstitial in SiC they differed by 0.6 and 0.7 eV (19 and 66%). In 6 cases the energy at some charge differed by over 0.1 eV, so the other charges and the levels are less sure. On 67 bindings in 14 semiconductors, r²SCAN in VASP differed by 0.024 eV (2%) on average, and at most by 0.18 eV (43%), for Cu in InP. That leaves out five in which VASP ended in another spin state, and those in which it gave no value. In 58 tests of r²SCAN, PBEsol and RPBE on small cells, these settings gave forces within 0.5% of those at 600 eV with the default cores.", "charge": {"at_the_core": 0, "in_the_perfect_crystal": 0}, "binding_energy_eV": {"r²SCAN": 0.74, "HSE06": 0.75, "dielectric-dependent r²SCAN hybrid": 0.75}, "by_charge": {"+2": {"r²SCAN at the core": "leaves holes in a band", "r²SCAN in the perfect crystal": "leaves holes in a band"}, "+1": {"r²SCAN at the core": "leaves holes in a band", "r²SCAN in the perfect crystal": "not calculated"}, "0": {"r²SCAN at the core": "4 C at 1.96–2.14 Å, 0.0 μB", "r²SCAN in the perfect crystal": "4 C at 2.00–2.02 Å, 0.0 μB", "binding_eV": {"r²SCAN": 0.74, "HSE06": 0.75}}, "−1": {"r²SCAN at the core": "5 C at 1.89–2.35 Å, 1.0 μB", "r²SCAN in the perfect crystal": "4 C at 2.01–2.11 Å, 1.0 μB, and metastable, as freeing carriers to a band gains 0.12 eV"}, "−2": {"r²SCAN at the core": "2 C at 1.82–2.09 Å, 0.0 μB", "r²SCAN in the perfect crystal": "leaves electrons in a band"}}, "charge_levels": {"about": "Transitions between the charges that count, in eV above the perfect crystal's valence edge, so with no shallow, hydrogen-like ones. HSE06 has only the charges that r²SCAN makes stable, or nearly so, in or near its gap, at the core or in the crystal. The core's are given only within the window in which the clean core stays neutral, as judged by the clean array's bands and by opening a bond to trap two carriers.", "r²SCAN": {"crystal's_gap": 2.61, "in_the_perfect_crystal": "none found", "window": [0.48, 2.4], "at_the_core": {"0/−1": 1.73, "−1/−2": 2.01}, "binding_eV_with_the_Fermi_level_at_the_window's_ends": [0.74, 1.8]}, "HSE06": {"crystal's_gap": 3.14, "in_the_perfect_crystal": {"0/−1": 3.0}, "window": [0.49, 2.91], "at_the_core": {"0/−1": 2.35, "−1/−2": 2.39}, "binding_eV_with_the_Fermi_level_at_the_window's_ends": [0.75, 1.84]}}, "structures_in_r²SCAN": {"about": "Of the main states. Atoms are given in Å from the guest, with z along the line, and at the core y normal to (0001). The crystal's nearest neighbours are 1.89 Å apart. A Löwdin charge depends on its basis, and suits only a comparison of the two places.", "clean_core": {"period_ang": 6.16, "in_6.16_ang_of_line": {"rings_of_3_4_5_or_7_atoms": {"5": 4, "7": 8}, "atoms_without_their_four_usual_neighbours": {"C bonded to 1 C and 3 Si": 4}}, "shortest_and_longest_bonds_ang": {"Si–C": [1.82, 2.0], "C–C": [1.68, 1.69]}, "least_and_greatest_bond_angle_deg": [92, 136]}, "at_the_core": {"ang_from_the_core's_middle": 0.7, "side": "away from the extra half-plane (stretched)", "clean_site's_Voronoi_volume_percent_over_the_crystal's": 5.9, "clean_site's_neighbours": {"C": 4}, "electron's_potential_energy_at_the_clean_site_over_the_far_atoms'_eV": -0.14, "nearest_atoms": "4 C at 1.96–2.14 Å", "ang_off_its_site": 0.18, "host_atoms_that_moved_over_0.3_bonds": 0, "Lowdin_charge_e": 1.19, "moment_added_to_the_cell_muB": 0.0, "atoms": ["Ti 0.00 0.00 0.00", "C -0.97 -0.82 1.49", "C -0.35 2.00 0.37", "C 1.89 -0.72 0.48", "C 0.29 -0.88 -1.93", "C -2.43 -0.75 0.64", "Si 2.71 -0.03 -1.04", "Si 1.48 2.54 0.43", "Si -0.25 -2.65 -1.33", "Si -1.32 2.53 -1.16", "Si -0.90 -0.04 -3.01", "C 1.82 -0.79 -2.48", "Si -0.42 -2.61 1.82", "C 2.40 1.87 -1.10", "Si 2.54 -0.03 2.07", "C -0.46 1.85 -2.74", "Si -0.92 -0.01 3.24", "Si 2.15 -2.57 0.42"]}, "in_the_perfect_crystal": {"nearest_atoms": "4 C at 2.00–2.02 Å", "ang_off_its_site": 0.06, "host_atoms_that_moved_over_0.3_bonds": 0, "Lowdin_charge_e": 1.18, "moment_added_to_the_cell_muB": 0.0, "relaxation_volume_from_the_cell's_pressure_ang3": 5.3, "atoms": ["Ti 0.00 0.00 0.00", "C 0.96 -0.61 -1.65", "C 0.96 -0.61 1.65", "C -1.91 -0.61 0.00", "C 0.00 2.02 0.00", "Si -1.80 -2.47 0.00", "Si 0.91 -2.47 1.56", "Si 0.91 -2.47 -1.56", "C 0.00 -3.07 0.00", "Si 0.00 0.06 3.10", "Si 0.00 0.06 -3.10", "Si -2.69 0.06 1.55", "Si -2.69 0.06 -1.55", "Si 2.69 0.06 1.55", "Si 2.69 0.06 -1.55", "Si -0.89 2.59 1.54", "Si -0.89 2.59 -1.55", "Si 1.79 2.59 0.00"]}}, "run_times": ["r²SCAN relaxation of the host alone in the dipole's cell, with a search for lower electronic states, in our DFT code (896 atoms): 516 s on 32 vCPUs (AMD EPYC).", "a search of a defect's sites and shapes, with the learned potential PET-MAD, 2 runs (896 atoms): 236 to 382 s each on 16 vCPUs (AMD EPYC).", "r²SCAN relaxation of the defect in the dipole's cell, with a search for lower electronic states, in our DFT code, 15 runs (896 atoms): 766 to 4,075 s each on 32 vCPUs (AMD EPYC, Intel Xeon).", "relaxations with a learned potential, and not DFT, 9 runs (896 atoms): 8 to 17 s each on one shared H100.", "r²SCAN relaxation of the defect in the dipole's cell, with a search for lower electronic states, in our DFT code, 4 runs (896 atoms): 59 to 69 s each on one H100.", "r²SCAN relaxation of the host after the guest has left, in the dipole's cell, with a search for lower electronic states, in our DFT code (896 atoms): 820 s on 32 vCPUs (AMD EPYC).", "r²SCAN relaxation of the host after the guest has left, in the dipole's cell, with a search for lower electronic states, in our DFT code (896 atoms): 36 s on one H100.", "HSE06 single point of the defect in the dipole's cell, with a search for lower electronic states, in our DFT code, 3 runs (896 atoms): 84 to 113 s each on one H200.", "HSE06 single point of the host alone in the dipole's cell, with a search for lower electronic states, in our DFT code (896 atoms): 58 s on one H200.", "HSE06 single point of the defect in the dipole's cell, with a search for lower electronic states, in our DFT code (896 atoms): 95 s on one H100.", "r²SCAN relaxation of carriers that the clean core traps, in the dipole's cell, with a search for lower electronic states, in our DFT code, 2 runs (896 atoms): 707 to 1,144 s each on 32 vCPUs (AMD EPYC).", "HSE06 single point of carriers that the clean core traps, in the dipole's cell, with a search for lower electronic states, in our DFT code (896 atoms): 91 s on one H200.", "dielectric-dependent r²SCAN hybrid single point of the defect in the dipole's cell, with a search for lower electronic states, in our DFT code (896 atoms): 125 s on one H200.", "dielectric-dependent r²SCAN hybrid single point of the host alone in the dipole's cell, with a search for lower electronic states, in our DFT code (896 atoms): 86 s on one H100.", "r²SCAN relaxation of the host alone in the perfect supercell, with a search for lower electronic states, in our DFT code (896 atoms): 455 s on 32 vCPUs (AMD EPYC).", "r²SCAN relaxation of the defect in the perfect supercell, with a search for lower electronic states, in our DFT code, 8 runs (896 atoms): 876 to 2,845 s each on 32 vCPUs (AMD EPYC).", "HSE06 single point of the defect in the perfect supercell, with a search for lower electronic states, in our DFT code, 2 runs (896 atoms): 78 to 164 s each on one H100.", "HSE06 single point of the host alone in the perfect supercell, with a search for lower electronic states, in our DFT code (896 atoms): 61 s on one H200.", "dielectric-dependent r²SCAN hybrid single point of the defect in the perfect supercell, with a search for lower electronic states, in our DFT code (896 atoms): 96 s on one H100.", "dielectric-dependent r²SCAN hybrid single point of the host alone in the perfect supercell, with a search for lower electronic states, in our DFT code (896 atoms): 88 s on one H100."]}